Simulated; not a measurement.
{"formula": "Ca2CrH6", "space_group": "Fm-3m", "property": "electric field gradients and quadrupole couplings", "method": {"name": "r²SCAN", "program": "dft", "known_error": "In our tests on 74 crystals, none a known magnet or with a U, 83 quadrupole couplings lay typically 10% from the measured ones, but small ones can be far off, and in four salts with nearly degenerate d orbitals Fe's Mössbauer splittings were mostly 1.6 to 3 times too large."}, "notes": ["The gradients are for atoms at rest. Vzz is the tensor's principal value of largest size. A coupling is the size of eQVzz/h, for the isotope's tabulated quadrupole moment Q (Stone, IAEA, INDC(NDS)-0833, 2021).", "Our tests had no ²H.", "The remaining notes are on the crystal's structure and ground state.", "r²SCAN can give a metal moments that are too large, or that the real one lacks, and can choose the wrong order.", "r²SCAN puts the magnetic metals Cr, Fe and Co too low in energy beside many of their compounds, so this crystal's energy above the hull may be too high."], "caution": "Some of these results are doubtful; see the notes after them.", "values": {"sites": {"Ca": {"Vzz_1e21_V_per_m2": -0.96, "asymmetry": 0.0, "isotope": "43Ca", "quadrupole_coupling_size_MHz": 0.951, "highest_NQR_line_MHz": 0.204}, "Cr": {"Vzz_1e21_V_per_m2": 6.31, "asymmetry": 0.0, "isotope": "53Cr", "quadrupole_coupling_size_MHz": 22.9, "highest_NQR_line_MHz": 11.5}, "H": {"Vzz_1e21_V_per_m2": 0.6, "asymmetry": 0.29, "Vzz_axis": "along ⟨100⟩ (towards a neighbouring Cr)", "isotope": "2H", "quadrupole_coupling_size_MHz": 0.042, "highest_NQR_line_MHz": 0.034}}}, "structure": {"cell": {"a": 7.189}, "sites": [["Ca", "8c", 0.25, 0.25, 0.25], ["Cr", "4a", 0, 0, 0], ["H", "24e", 0.2383, 0, 0]], "relaxed_in": "r²SCAN", "starting_structure": "a calculated one, made by putting other elements into a structure from the Materials Project or the Crystallography Open Database and relaxing it with the learned potential PET-OMat"}, "ground_state": {"method": "r²SCAN", "program": "dft", "energy_above_hull_meV_per_atom": 8, "magnetic_order": "ferromagnetic"}, "notes_on_the_results": {"notes": ["At Ca and Cr, a coarser mesh of k-points may change the gradient by up to a quarter, or by 0.04 × 10²¹ V/m² where it is small.", "The gradients are those of the magnetic state, whose order, uneven filling of the orbitals or slight distortion can give a site a gradient or an asymmetry that the structure's symmetry forbids. Where it makes a site's atoms differ, the largest is given. Vzz runs from +0.57 to +0.60 at H. An NQR line leaves out the hyperfine field of that order, which would split it.", "The remaining notes are on the crystal's structure and ground state.", "A distortion to a lower symmetry strains the crystal by up to 2.0% and shifts atoms by up to 0.04 Å, which is averaged out in the structure that is given."]}, "run_times": {"this_property": ["r²SCAN single point with electric field gradients, 2 runs (18 atoms, spin-polarised): 19 s (490 k-points) and 22 s (972 k-points) on 16 vCPUs."]}}